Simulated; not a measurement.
{"property": "binding of a point defect to a dislocation", "host": "BAs", "host_structure": "zinc-blende", "dislocation": "30° Shockley partial", "burgers_vector": "1/6⟨112⟩, 1.95 Å long", "line": "⟨110⟩", "glide_plane": "{111}", "core": "B core", "form": "glide set, with its core atoms paired along the line", "defect": "P in place of As", "series": ["Substitutes for As, and its vacancy, at the 30° Shockley partial (B core) in BAs, by defect", "P in place of As at the dislocations of BAs, by dislocation"], "definition": "The defect's energy in the perfect crystal less that at its best place found at the core, each over the same cell without it, so that a positive value means attraction. The defect is defined by the atoms added and removed, and may take any shape. The main value has the Fermi level at the middle of each method's own gap, and on each side the charge that HSE06 makes stable there, among those found. The cores' own bands keep their filling.", "cell": "A periodic cell of 576 atoms, 13.5 Å long along the line, has two straight dislocations of opposite sign, joined by a ribbon of intrinsic stacking fault. Each lies 16 Å from the nearest other, and the cell was strained to cancel its mean stress, except along the line. The two cores are chemically unlike, and can carry opposite charges, which shifts each one's electrostatic potential. One dislocation takes the defect.", "method": "Plane-wave PAW DFT in our DFT code, at 0 K, with no vibrations or spin–orbit coupling. Every run has a cutoff of 330 eV (the middle of its fade, and below the program's default for many elements), with our DFT code's larger frozen core for As, and Gaussian smearing of 0.01 eV. r²SCAN relaxed the structures, at its own lattice. The values in HSE06 and a dielectric-dependent r²SCAN hybrid (10.7% exact exchange, which is 1/ε∞ in r²SCAN) are single points on those. Each supercell's energy follows our DFT code's search for lower electronic states, magnetic ones included. The reference is a perfect supercell of 576 atoms with the same length along the line. Forces are under 0.02 eV/Å, at the k-point (¼, ¼, ¼). Charged cells have Kumagai and Oba's correction, with r²SCAN's static permittivity (a mean of 9.4), and the two cells are aligned by the potential at the atoms farthest from the cores. A charge counts only where our own test finds its carriers bound to the defect, and not spread through the cell or along a core. A carrier that only a hybrid's own relaxation would trap is missed.", "search": "At the core the learned potential PET-MAD made 68 relaxations, from unlike sites and from random leaps. At each charge of the main search another learned potential relaxed 48 starts. DFT relaxed 13 structures: the lowest of those and some sites picked for their strain or bonding, and at other charges its own lowest and some with a bond opened. The perfect crystal was searched likewise, with 3 in DFT.", "known_errors": "This kind of calculation missed its small check against measurements. In Si, r²SCAN binds neutral O 44% and neutral B 90% more strongly than measured, and neutral Au 53% more weakly, though measurements average over sites. A weaker check of sites, mostly against images of nitride alloys, passed with 9 of 10: in eight cases in GaN, AlN and diamond (four from one experiment) r²SCAN puts the solute on the observed side of the core, as its size alone would, and in GaN it picks the dislocation that gathers more Al, but not the one that gathers more Mg. Binding energies in other hosts, and the charge levels, are unchecked. In 15 repeats, a cell with 1.8 times the atoms changed r²SCAN's binding by 0.025 eV (3%) on average, and by up to 0.08 eV (20%) for a charged dopant in GaAs. In 5, a longer line changed it by 0.016 eV (1%) on average. In 29 random cases, two searches from different seeds, one twice as wide and neither with exchanges of atoms, gave main values within 0.05 eV in 25. For a vacancy and an interstitial in SiC they differed by 0.6 and 0.7 eV (19 and 66%). In 6 cases the energy at some charge differed by over 0.1 eV, so the other charges and the levels are less sure. On 67 bindings in 14 semiconductors, r²SCAN in VASP differed by 0.024 eV (2%) on average, and at most by 0.18 eV (43%), for Cu in InP. That leaves out five in which VASP ended in another spin state, and those in which it gave no value. In 58 tests of r²SCAN, PBEsol and RPBE on small cells, these settings gave forces within 0.5% of those at 600 eV with the default cores.", "doubts": ["Some of these results are doubtful; see the notes after them."], "charge": {"at_the_core": 0, "in_the_perfect_crystal": 0}, "binding_energy_eV": {"r²SCAN": 0.17, "HSE06": 0.17, "dielectric-dependent r²SCAN hybrid": 0.17}, "by_charge": {"+2": {"r²SCAN at the core": "leaves holes in a band", "r²SCAN in the perfect crystal": "leaves holes in a band"}, "0": {"r²SCAN at the core": "4 B at 1.92–1.99 Å, 0.0 μB", "r²SCAN in the perfect crystal": "4 B at 1.99 Å, 0.0 μB", "binding_eV": {"r²SCAN": 0.17, "HSE06": 0.17}}, "−2": {"r²SCAN at the core": "changes the other dislocation's bonds, probably by passing carriers to it", "r²SCAN in the perfect crystal": "leaves electrons in a band"}}, "charge_levels": {"about": "Transitions between the charges that count, in eV above the perfect crystal's valence edge, so with no shallow, hydrogen-like ones. HSE06 has only the charges that r²SCAN makes stable, or nearly so, in or near its gap, at the core or in the crystal. The core's are given only within the window in which the clean core stays neutral, as judged by the clean array's bands and by opening a bond to trap two carriers.", "r²SCAN": {"crystal's_gap": 1.4, "in_the_perfect_crystal": "none found", "window": [0.11, 0.7], "at_the_core": "none found", "binding_eV_with_the_Fermi_level_at_the_window's_ends": [0.17, 0.17]}, "HSE06": {"crystal's_gap": 1.84, "in_the_perfect_crystal": "none found", "window": [0.12, 1.16], "at_the_core": "none found", "binding_eV_with_the_Fermi_level_at_the_window's_ends": [0.17, 0.17]}}, "by_place": {"about": "r²SCAN's binding at each unlike place that it relaxed, with the charge 0 there and in the perfect crystal.", "columns": ["x from the core's middle (Å)", "y", "the clean site's volume (% over the crystal's)", "nearest atoms", "binding (eV)"], "rows": [[-0.9, 5.2, -3.6, "4 B at 1.92–1.99 Å", 0.17], [0.1, 2.4, 0.5, "4 B at 1.97–1.99 Å", 0.08], [-1.7, -0.4, 0.2, "4 B at 1.93–2.03 Å", 0.06], [6.9, 7.9, 0.0, "4 B at 1.99–2.00 Å", 0.0, "between the dislocations"], [1.8, -0.4, 12.7, "4 B at 2.01–2.07 Å", -0.23]]}, "structures_in_r²SCAN": {"about": "Of the main states. Atoms are given in Å from the guest, with z along the line, and at the core y normal to {111}. The crystal's nearest neighbours are 2.07 Å apart. A Löwdin charge depends on its basis, and suits only a comparison of the two places.", "clean_core": {"period_ang": 6.77, "in_6.77_ang_of_line": {"rings_of_3_4_5_or_7_atoms": {"5": 3}, "atoms_without_their_four_usual_neighbours": {"B bonded to 3 As and 1 B": 2}}, "shortest_and_longest_bonds_ang": {"B–As": [2.0, 2.19], "B–B": [1.82, 1.82]}, "least_and_greatest_bond_angle_deg": [87, 130]}, "at_the_core": {"ang_from_the_core's_middle": 5.3, "side": "the extra half-plane's (compressed)", "clean_site's_Voronoi_volume_percent_over_the_crystal's": -3.6, "clean_site's_neighbours": {"B": 4}, "nearest_atoms": "4 B at 1.92–1.99 Å", "ang_off_its_site": 0.01, "host_atoms_that_moved_over_0.3_bonds": 0, "Lowdin_charge_e": 0.68, "moment_added_to_the_cell_muB": 0.0, "atoms": ["P 0.00 0.00 0.00", "B 0.00 -1.92 0.01", "B -0.92 0.61 -1.62", "B 1.88 0.62 -0.09", "B -0.92 0.61 1.66", "As -2.87 -0.09 -1.58", "As -0.96 2.66 -1.67", "As 1.95 2.67 -0.08", "As 2.92 -0.04 1.56", "As -0.96 2.67 1.71", "As 1.00 -2.75 1.58", "As 0.97 -2.74 -1.64", "As 0.04 -0.08 3.36", "As 0.04 -0.08 -3.37", "As -1.87 -2.81 0.15", "As -2.87 -0.09 1.79", "As 2.91 -0.05 -1.80"]}, "in_the_perfect_crystal": {"nearest_atoms": "4 B at 1.99 Å", "ang_off_its_site": 0.0, "host_atoms_that_moved_over_0.3_bonds": 0, "Lowdin_charge_e": 0.65, "moment_added_to_the_cell_muB": 0.0, "relaxation_volume_from_the_cell's_pressure_ang3": -4.4, "atoms": ["P 0.00 0.00 0.00", "B 0.00 -1.99 0.00", "B 1.88 0.66 0.00", "B -0.94 0.66 -1.63", "B -0.94 0.66 1.63", "As 0.97 -2.74 1.69", "As 0.97 -2.74 -1.69", "As 2.91 0.00 1.69", "As -1.95 -2.74 0.00", "As 2.91 0.00 -1.69", "As 1.94 2.75 0.00", "As -0.97 2.75 1.68", "As -2.92 0.00 -1.68", "As -0.97 2.75 -1.68", "As -2.92 0.00 1.68", "As 0.00 0.00 -3.37", "As 0.00 0.00 3.37"]}}, "notes_on_the_results": {"doubts": ["In r²SCAN the clean cell would itself take up charge at that Fermi level, so the neutral line isn't the true reference there."]}, "run_times": ["r²SCAN relaxation of the host alone in the dipole's cell, with a search for lower electronic states, in our DFT code (576 atoms): 33 s on one H100.", "a search of a defect's sites and shapes, with the learned potential PET-MAD, 2 runs (576 atoms): 208 to 347 s each on 16 vCPUs (AMD EPYC 9755).", "r²SCAN relaxation of the defect in the dipole's cell, with a search for lower electronic states, in our DFT code, 13 runs (576 atoms): 20 to 33 s each on one H100.", "relaxations with a learned potential, and not DFT, 6 runs (576 atoms): 2 to 5 s each on one shared H100.", "HSE06 single point of the defect in the dipole's cell, with a search for lower electronic states, in our DFT code (576 atoms): 36 s on one H100.", "HSE06 single point of the host alone in the dipole's cell, with a search for lower electronic states, in our DFT code (576 atoms): 39 s on one H100.", "r²SCAN relaxation of carriers that the clean core traps, in the dipole's cell, with a search for lower electronic states, in our DFT code, 2 runs (576 atoms): 32 to 42 s each on one H100.", "dielectric-dependent r²SCAN hybrid single point of the defect in the dipole's cell, with a search for lower electronic states, in our DFT code (576 atoms): 44 s on one H100.", "dielectric-dependent r²SCAN hybrid single point of the host alone in the dipole's cell, with a search for lower electronic states, in our DFT code (576 atoms): 48 s on one H100.", "r²SCAN relaxation of the host alone in the perfect supercell, with a search for lower electronic states, in our DFT code (576 atoms): 20 s on one H100.", "r²SCAN relaxation of the defect in the perfect supercell, with a search for lower electronic states, in our DFT code, 3 runs (576 atoms): 20 to 24 s each on one H100.", "HSE06 single point of the defect in the perfect supercell, with a search for lower electronic states, in our DFT code (576 atoms): 36 s on one H100.", "HSE06 single point of the host alone in the perfect supercell, with a search for lower electronic states, in our DFT code (576 atoms): 38 s on one H100.", "dielectric-dependent r²SCAN hybrid single point of the defect in the perfect supercell, with a search for lower electronic states, in our DFT code (576 atoms): 46 s on one H100.", "dielectric-dependent r²SCAN hybrid single point of the host alone in the perfect supercell, with a search for lower electronic states, in our DFT code (576 atoms): 47 s on one H100."]}